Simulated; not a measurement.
{"fragment": "AlH(acac)", "formula": "AlC5H8O2", "abbreviations": {"acac": "acetylacetonate, C5H7O2"}, "face": "Al₃Sc(111)", "about": "Part of a network of reactions for the thermal atomic layer deposition of Al3Sc on itself. The slab was cut from the crystal at rev-vdW-DF2's lattice (a = 4.094 Å), and is 7.3 Å thick, with its lowest 50% of atoms held and Al and Sc outermost. In rev-vdW-DF2 it had the lowest surface energy of 9 endings of 5 low-index faces that aren't polar, each in its smallest cell, at chemical potentials midway between those of the film's equilibria with its two neighbouring solids. In rev-vdW-DF2's tests of this slab with Cl, CO and an adatom, a finer k-mesh than the energies' moved an energy of adsorption by up to 0.03 eV (2.3%), a wider cell (where the site was the same) by 0.04 eV (2.8%), and more held layers by 0.11 eV (7.6%), where the percentages are of those energies' mean size.", "method": "Plane-wave PAW DFT. rev-vdW-DF2 made the structures and vibrations, from starts that learned potentials proposed, and r²SCAN+rVV10, optB88-vdW and RPBE are single points on those structures. optB88-vdW is close kin to rev-vdW-DF2, so their agreement shows little, and RPBE has no dispersion, so it binds large fragments too weakly. A star marks what is adsorbed. Each fragment is alone in its cell on a clean face, where a film that grows is crowded and rough. Energies are electronic, with no zero-point energy unless they say so. The slab is Al48Sc16, with its lowest 32 atoms held, in a cell of 1.16 nm² by 25 Å, with a dipole correction. Its k-mesh is 2×2 shifted for structures and 3×3 shifted for energies, which are extrapolated from a Gaussian smearing of 0.2 eV. Each energy had a search for lower electronic states. rev-vdW-DF2's also tested for a magnet, and the other methods have spin only where it found one. Free molecules and solids were relaxed in rev-vdW-DF2 too, in cells and meshes of their own, and each method has one cutoff for them and the slab. Atoms count as bonded within 1.22 times the sum of their covalent radii plus 0.1 Å, and hollows of different stacking aren't told apart. Wavenumbers are with the slab held still, so by the reduced mass the stretch of a bond to one of its atoms is too low, by up to about half where that atom is much the lighter.", "search": "The learned potential PET-MAD relaxed 112 starts, which were made by docking it at random sites. It then tried 96 changes to the lowest. Another learned potential relaxed 144 more starts. DFT relaxed 5 of the proposed structures.", "known_errors": ["Against 9 binding energies of H, O and small molecules on Ru, Rh and Ir, derived from measurements, the mean absolute error was 0.33 eV (29% of the mean size) in rev-vdW-DF2, 0.49 (43%) in r²SCAN+rVV10, 0.33 (29%) in optB88-vdW and 0.29 (25%) in RPBE. In rev-vdW-DF2, all of them were too strong. RPBE's error is mostly that of NH₃ and two alkanes, which it binds too weakly or not at all. In rev-vdW-DF2, 7 differences between them of over 0.2 eV (0.61 on average) were 25% off, and 100% had the right sign. So rev-vdW-DF2 missed our pass mark (0.2 eV and 25%, with differences under 50% off and 85% right in sign). Trends between faces are barely tested. No measured case had a halogen, a precursor or a large ligand, or was on Mo or a compound.", "In all 26 whole reactions that were checked against tabulated enthalpies (of metal halides, carbonyls and RuO₄), all four methods put the way from the gaseous precursor to the film too far uphill, by a mean 1.6 to 1.9 eV a molecule (47% to 57% of the mean size). Their spread doesn't show this error, and how it's shared among the steps is unknown.", "A random 75 early fragments were searched again, about three times as hard and from another seed. In rev-vdW-DF2 that found a state over 0.1 eV lower (3% of a mean formation energy) in 6 of them, by at most 0.8 eV. The larger ones among them had had about 50 to 65 starts on PET-MAD, where later ones have 112."], "first_starts_that_became_something_else_on_PET-MAD": {"Al(acac)* + H*": 20, "AlH(cyclo[C(CH3)(O)C(CH3)(O)CH])*": 2, "Al(CH3C(O)CH2C(CH3)O)*": 1, "AlHO(CH3CCHC(CH3)O)*": 1}, "formation_energy_eV": {"reaction": "Al(solid) + 5 CH4(g) + 2 H2O(g) → AlH(acac)* + 8 H2(g)", "rev-vdW-DF2": 2.63, "r²SCAN+rVV10": 3.22, "optB88-vdW": 2.29, "RPBE": 4.44, "range": "2.15 eV, 68% of their mean size (0.93 eV without RPBE)", "signs": "agree"}, "in_rev-vdW-DF2": {"bonded": "Al to 1 Al and 1 Sc; H to 1 Sc", "bonds_to_the_slab_Å": {"Al1–Al(s)": [2.63], "Al1–Sc(s)": [2.76], "H16–Sc(s)": [2.11]}, "own_bonds_Å": {"C2–C6": 1.49, "Al1–O7": 1.83, "C6–O7": 1.3, "C6–C8": 1.4, "C8–C10": 1.4, "C10–C11": 1.49, "Al1–O15": 1.83, "C10–O15": 1.3, "Al1–H16": 1.66}, "bader_charge_e": -0.24, "bader_charges_e": {"Al1": 1.52, "C2": 0.01, "C6": 0.71, "O7": -1.31, "C8": -0.06, "C10": 0.71, "C11": 0.01, "O15": -1.31}, "work_function_eV": {"clean": 4.43, "with_it": 3.56}, "d_band_centre_of_the_bonded_atoms_when_clean_eV": 1.95, "largest_move_of_a_slab_atom_Å": 0.14, "wavenumbers_cm-1": "24 39 53 68 81 111 125 153 155 173 251 268 363 365 405 488 515 524 612 626 689 789 928 931 957 997 1005 1008 1014 1168 1281 1336 1343 1353 1406 1410 1420 1426 1492 1515 1563 2896 2922 2991 2991 3054 3055 3117", "poses_and_their_eV_above_it_on_the_structures_mesh": [["Al to 1 Al and 1 Sc; H to 1 Sc", 0.0], ["Al to 2 Al and 1 Sc; O to 2 Al and 1 Sc; H to 1 Sc", 0.08], ["Al to 2 Al and 1 Sc; C to 1 Al and 1 Sc; C to 1 Sc; H to 1 Sc (×2); O to 1 Al", 0.15]], "structure_Å": "Al1 0.00 0.00 2.12; C2 3.37 -0.99 4.15; H3 3.54 -0.11 4.79; H4 3.99 -0.86 3.25; H5 3.68 -1.90 4.68; C6 1.94 -1.04 3.73; O7 1.47 0.05 3.19; C8 1.15 -2.19 3.92; H9 1.62 -3.07 4.37; C10 -0.23 -2.23 3.68; C11 -1.06 -3.42 4.03; H12 -0.50 -4.16 4.62; H13 -1.96 -3.10 4.57; H14 -1.39 -3.90 3.09; O15 -0.88 -1.24 3.14; H16 -0.76 1.46 1.97; Sc(s) -0.73 1.42 -0.13; Al(s) 0.75 -1.11 -0.15"}, "run_times": ["a search for a fragment's poses with the learned potential PET-MAD (80 atoms): 1,413 s on 16 vCPUs (Intel Xeon).", "relaxations with a learned potential, and not DFT (80 atoms): 20 s on one shared H100.", "rev-vdW-DF2 relaxation of a slab, 6 runs (64 to 80 atoms): 17 to 546 s each on 16 vCPUs (AMD EPYC, Intel Xeon).", "rev-vdW-DF2 single point on a slab, with a search for lower electronic states, 4 runs (64 to 80 atoms): 14 to 404 s each on 16 vCPUs (AMD EPYC, Intel Xeon).", "r²SCAN+rVV10 single point on a slab, with a search for lower electronic states, 2 runs (64 to 80 atoms): 59 to 271 s each on 16 vCPUs (AMD EPYC, Intel Xeon).", "optB88-vdW single point on a slab, with a search for lower electronic states, 2 runs (64 to 80 atoms): 23 to 29 s each on 16 vCPUs (AMD EPYC).", "RPBE single point on a slab, with a search for lower electronic states, 2 runs (64 to 80 atoms): 12 to 37 s each on 16 vCPUs (AMD EPYC, Intel Xeon).", "rev-vdW-DF2 force constants of an adsorbate by finite differences in the DFT code, 3 runs (80 atoms): 399 to 1,378 s each on 16 vCPUs (AMD EPYC, Intel Xeon)."]}